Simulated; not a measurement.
{"material": "NiB on β-Ga₂O₃(100)", "family": "contacts to zinc oxide and gallium oxide", "design": {"semiconductor": "beta-Ga2O3", "face": "(100)", "contact": "NiB"}, "name": "NiB on β-Ga₂O₃(100)", "semiconductor": "beta-Ga2O3", "semiconductor_face": "(100)", "contact": "NiB", "contact_structure": "relaxed from COD 9008947", "contact_space_group": "Cmcm", "spin": "none, so any magnetic order is left out", "terminating_element": null, "segregated_element": null, "method": "Periodic cells of alternating semiconductor and contact, each with two interfaces and its own orientation of the contact, which takes the strain. The learned potential PET-MAD chose each cell's endings and arrangement. The DFT code then relaxed all but the semiconductor's middle in r²SCAN (PAW, 480 eV). A barrier joins r²SCAN's Fermi level to the bulk's HSE06 band edges through the electrostatic potential in that middle. It and the interface energy are means of the cell's two interfaces. The interface energy is against the bulk semiconductor and the strained contact, whose strain energy is the learned potential's, at the chemical potentials given, which are in the middle of any range that is left free, and against the pure element for any added atoms. That with no reservoir has each cell at the potentials that favour it least, of those that the two crystals allow. A relaxation has settled once its forces are under 0.12 eV/Å and the next step promises under 0.03 eV, or once they are under 0.35 eV/Å and two steps have gained under 0.03 eV.", "check_against_measurements": {"summary": "This method failed its comparison with measurements on such contacts. Against published electron barriers of 28 contacts on ZnO and β-Ga₂O₃, it was 0.57 eV off (root mean square), and 0.28 eV too low on average. The difference between two contacts was 0.75 eV off, which is worse than the 0.25 eV of predicting none, as it makes barriers vary with the metal far more than measured ones do. Compounds and interface energies are unchecked. That comparison came before the search was made to favour stoichiometric faces, and a rerun of most of its cases was still worse than predicting none. The calculated gaps of ZnO and β-Ga₂O₃ are only 2.50 and 4.19 eV, against a measured 3.35 (as quoted in Allen's thesis, University of Canterbury, 2008) and 4.88 (as quoted by Mock et al., Physical Review B 96, 245205, 2017), so hole barriers are probably too low. So these values are this method's, and aren't known to be a real contact's.", "properties": {}}, "notes": ["every interface is clean and at 0 K; the search lets the outer 3 to 4 Å of each crystal mix, which for a reactive metal can take up most or all of the contact, as that may be only 11 Å thick", "the search is short and can miss the lowest arrangement, and the barriers have no image lowering or band bending", "the k-mesh is shifted to leave out the zone's centre, so states at a band's very edge aren't sampled; a negative barrier means that the Fermi level lies in the band, and its size is rough", "in choosing the cells, any more or less O than a stoichiometric face has was priced at whichever end of the semiconductor's range of chemical potentials favours it least"], "caution": "Some of these results are doubtful; see the notes after them.", "electron_barrier_eV": 0.29, "hole_barrier_eV": 3.9, "hse06_band_gap_eV": 4.19, "interface_energy_J_per_m2": 1.83, "interface_energy_with_no_reservoir_J_per_m2": 1.97, "values_are": "means over the cells", "cells_without_a_result": 0, "barrier_standard_error_eV": 0.14, "barrier_standard_error_is": "from the 0.27 eV by which such a contact's cells usually scatter", "chemical_potentials_against_the_elements_eV": {"Ga": -2.61, "O": -1.74, "Ni": -0.25, "B": -0.25}, "cells": [{"contact_face": "(021)", "contact_strains_percent": [-0.5, -3.1], "area_angstrom2": 52.9, "formula": "B42Ga48Ni48O72", "electron_barrier_eV": 0.29, "hole_barrier_eV": 3.89, "interface_energy_J_per_m2": 1.75, "rough_electron_barriers_at_the_semiconductors_upper_and_lower_faces_from_the_field_in_its_middle_eV": [0.07, 0.52], "k_mesh": [6, 4, 1], "largest_force_eV_per_angstrom": 0.079, "relaxation_settled": true, "thickest_mixed_layer_angstrom": 0.0, "contact_atoms": 90, "contact_atoms_over_3.6_angstrom_from_the_semiconductors": 64, "structure_from_the_learned_potential": {"lattice_angstrom": [[0.0, 5.808, 0.0], [-9.115, 0.0, 0.0], [0.198, 2.916, 37.99]], "species": ["Ni", "Ni", "Ni", "Ni", "Ni", "Ni", "Ni", "Ni", "B", "B", "B", "B", "B", "B", "B", "Ni", "Ni", "Ni", "Ni", "Ni", "Ni", "Ni", "Ni", "B", "O", "O", "O", "O", "Ga", "Ga", "O", "Ga", "O", "Ga", "Ga", "Ga", "O", "O", "O", "O", "O", "O", "Ga", "Ga", "Ga", "O", "Ga", "Ga", "Ga", "O", "O", "O", "O", "O", "O", "O", "O", "O", "O", "O", "Ga", "Ga", "Ga", "Ga", "Ga", "Ga", "O", "O", "O", "O", "O", "O", "Ga", "Ga", "Ga", "Ga", "Ga", "Ga", "O", "O", "O", "O", "O", "O", "O", "O", "O", "O", "O", "O", "Ga", "Ga", "Ga", "Ga", "Ga", "Ga", "O", "O", "O", "O", "O", "O", "Ga", "Ga", "Ga", "Ga", "Ga", "Ga", "O", "O", "O", "O", "O", "O", "O", "O", "O", "O", "O", "Ga", "Ga", "Ga", "O", "Ga", "Ga", "Ga", "O", "O", "O", "O", "O", "O", "Ga", "Ga", "Ga", "Ga", "O", "O", "Ga", "O", "Ga", "O", "O", "O", "B", "B", "Ni", "Ni", "Ni", "Ni", "Ni", "Ni", "Ni", "Ni", "B", "B", "B", "B", "B", "B", "B", "B", "Ni", "Ni", "Ni", "Ni", "Ni", "Ni", "Ni", "Ni", "B", "B", "B", "B", "B", "B", "B", "B", "Ni", "Ni", "Ni", "Ni", "Ni", "Ni", "Ni", "Ni", "B", "B", "B", "B", "B", "B", "B", "B", "Ni", "Ni", "Ni", "Ni", "Ni", "Ni", "Ni", "Ni", "B", "B", "B", "B", "B", "B", "B", "B"], "cartesian_positions_angstrom": [[-1.066, -0.018, -15.653], [-1.068, 2.912, -15.618], [-5.647, 4.36, -15.452], [-5.645, 1.455, -15.445], [-3.123, 1.453, -15.447], [-3.138, 4.348, -15.386], [-7.686, 2.883, -15.311], [-7.685, 0.026, -15.301], [-8.954, 4.354, -14.491], [-4.425, 2.902, -14.476], [-4.426, 0.007, -14.462], [-1.49, 1.429, -14.147], [-1.502, 4.358, -13.92], [-6.141, 2.895, -13.813], [-6.142, 0.013, -13.777], [-2.696, 0.017, -13.429], [-2.703, 2.873, -13.411], [-0.267, 0.138, -13.339], [-0.268, 2.764, -13.322], [-7.356, 4.352, -13.222], [-7.297, 1.458, -13.124], [-4.81, 4.353, -13.119], [-4.798, 1.455, -13.108], [-1.519, 1.444, -12.357], [-7.48, 1.661, -11.07], [-4.628, 1.665, -11.054], [-7.492, 4.31, -11.051], [-4.623, 4.299, -11.025], [-9.024, 3.059, -10.966], [-3.084, 3.013, -10.929], [-1.677, 1.402, -10.96], [-6.067, 2.978, -10.737], [-1.517, 4.14, -10.785], [-7.565, 0.095, -10.063], [-4.574, 0.094, -10.042], [-1.532, 5.693, -9.857], [-9.055, 0.078, -9.011], [-9.064, 2.864, -9.013], [-6.075, 0.076, -9.0], [-3.086, 2.872, -8.977], [-3.104, 0.055, -8.971], [-6.072, 2.924, -8.864], [-1.511, 2.897, -7.98], [-7.618, 2.924, -7.844], [-4.536, 2.925, -7.823], [-1.51, 4.534, -7.136], [-6.078, 5.741, -7.034], [-9.108, 5.751, -7.039], [-3.044, 5.739, -7.025], [-7.602, 4.535, -6.993], [-4.558, 4.532, -6.966], [-1.513, 1.347, -6.942], [-7.598, 1.339, -6.891], [-4.557, 1.334, -6.881], [-3.014, 0.148, -5.074], [-0.019, 0.147, -5.078], [-6.08, 0.153, -5.064], [-3.038, 2.77, -4.931], [0.0, 2.77, -4.931], [-6.076, 2.77, -4.931], [-1.519, 1.561, -4.864], [-7.596, 1.561, -4.864], [-4.557, 1.561, -4.864], [-3.038, 4.38, -4.054], [0.0, 4.38, -4.054], [-6.076, 4.38, -4.054], [-1.519, 4.423, -3.02], [-7.596, 4.423, -3.02], [-4.557, 4.423, -3.02], [-1.519, 1.426, -2.931], [-7.596, 1.426, -2.931], [-4.557, 1.426, -2.931], [0.0, 1.469, -1.897], [-6.076, 1.469, -1.897], [-3.038, 1.469, -1.897], [-1.519, 4.288, -1.087], [-7.596, 4.288, -1.087], [-4.557, 4.288, -1.087], [0.0, 3.079, -1.02], [-6.076, 3.079, -1.02], [-3.038, 3.079, -1.02], [0.0, 5.69, -0.913], [-6.076, 5.69, -0.913], [-3.038, 5.69, -0.913], [-1.519, 4.504, 0.913], [-7.596, 4.504, 0.913], [-4.557, 4.504, 0.913], [-1.519, 1.308, 1.02], [-7.596, 1.308, 1.02], [-4.557, 1.308, 1.02], [0.0, 0.099, 1.087], [-6.076, 0.099, 1.087], [-3.038, 0.099, 1.087], [-1.519, 2.918, 1.897], [-7.596, 2.918, 1.897], [-4.557, 2.918, 1.897], [0.0, 2.961, 2.931], [-6.076, 2.961, 2.931], [-3.038, 2.961, 2.931], [0.0, 5.772, 3.02], [-6.076, 5.772, 3.02], [-3.038, 5.772, 3.02], [-7.596, 0.006, 4.054], [-4.557, 0.006, 4.054], [-1.519, 0.006, 4.054], [0.0, 2.826, 4.864], [-6.076, 2.826, 4.864], [-3.038, 2.826, 4.864], [-7.596, 1.616, 4.931], [-4.557, 1.616, 4.931], [-1.519, 1.616, 4.931], [-7.576, 4.239, 5.083], [-4.584, 4.238, 5.077], [-1.51, 4.238, 5.079], [-3.048, 3.056, 6.884], [-9.099, 3.049, 6.91], [-6.086, 3.036, 6.964], [-3.045, 5.675, 6.97], [-9.101, 5.67, 7.019], [-4.545, 4.456, 7.016], [-7.61, 4.444, 7.035], [-1.52, 4.467, 7.038], [-6.086, 5.65, 7.138], [-3.066, 1.472, 7.833], [-9.086, 1.471, 7.875], [-6.083, 1.476, 7.97], [-1.533, 1.492, 8.868], [-4.476, 4.324, 8.968], [-1.531, 4.341, 8.989], [-4.528, 1.484, 9.004], [-7.655, 4.324, 9.024], [-7.616, 1.486, 9.061], [-6.051, 4.378, 9.826], [-0.05, 4.363, 10.064], [-3.011, 4.365, 10.061], [-1.548, 1.465, 10.749], [-5.944, 0.058, 10.934], [-5.937, 2.889, 10.946], [-4.421, 1.471, 10.947], [-0.151, 0.135, 11.023], [-7.838, 1.467, 10.993], [-2.965, 0.142, 11.038], [-0.158, 2.797, 11.054], [-2.961, 2.789, 11.059], [-6.023, 5.816, 12.361], [-6.018, 2.934, 12.366], [-2.849, 5.83, 13.216], [-2.85, 2.918, 13.218], [-7.32, 1.47, 13.26], [-7.332, 4.379, 13.296], [-0.309, 2.921, 13.349], [-0.311, 5.829, 13.356], [-4.921, 1.467, 13.417], [-4.95, 4.378, 13.465], [-1.552, 4.374, 13.879], [-1.554, 1.47, 13.916], [-6.156, 2.939, 14.139], [-6.156, 5.811, 14.141], [-3.249, 4.376, 14.573], [-3.249, 1.47, 14.593], [-7.87, 2.924, 14.673], [-7.871, 5.826, 14.675], [-0.039, 4.373, 15.449], [-0.044, 1.474, 15.46], [-4.576, 2.917, 15.502], [-4.576, 5.834, 15.504], [-6.644, 1.472, 15.672], [-6.652, 4.374, 15.737], [-2.07, 2.926, 15.607], [-2.069, 5.825, 15.608], [-3.374, 1.47, 16.426], [-3.378, 4.375, 16.416], [-7.969, 2.921, 16.472], [-7.969, 5.827, 16.472], [-5.066, 1.469, 17.004], [-5.058, 4.373, 17.01], [-0.53, 2.923, 16.982], [-0.53, 5.823, 16.982], [-1.835, 1.469, 17.774], [-1.837, 4.373, 17.775], [-6.394, 2.911, 17.819], [-6.394, 5.835, 17.82], [-8.449, 1.469, 18.003], [-8.443, 4.371, 18.002], [-3.885, 2.918, 17.981], [-3.886, 5.827, 17.981], [-5.211, 1.468, 18.804], [-5.22, 4.371, 18.803], [-0.65, 2.924, 18.783], [-0.649, 5.819, 18.781], [-6.884, 1.468, 19.358], [-6.888, 4.369, 19.371], [-2.328, 2.917, 19.314], [-2.33, 5.821, 19.312], [-3.658, 1.466, 20.133], [-3.658, 4.37, 20.12], [-8.2, 2.926, 20.16], [-8.196, 5.814, 20.156], [-1.127, 1.457, 20.276], [-1.134, 4.374, 20.296], [-5.707, 2.922, 20.366], [-5.708, 5.819, 20.364], [-6.996, 1.467, 21.174], [-7.024, 4.368, 21.207], [-2.467, 2.905, 21.097], [-2.465, 5.831, 21.098], [-8.67, 1.462, 21.682], [-8.717, 4.368, 21.748], [-4.149, 2.911, 21.691], [-4.151, 5.823, 21.683]]}, "structure_relaxed_in_r2scan": {"lattice_angstrom": [[0.0, 5.808, 0.0], [-9.115, 0.0, 0.0], [0.262, 2.928, 38.057]], "species": ["Ni", "Ni", "Ni", "Ni", "Ni", "Ni", "Ni", "Ni", "B", "B", "B", "B", "B", "B", "B", "Ni", "Ni", "Ni", "Ni", "Ni", "Ni", "Ni", "Ni", "B", "O", "O", "O", "O", "Ga", "Ga", "O", "Ga", "O", "Ga", "Ga", "Ga", "O", "O", "O", "O", "O", "O", "Ga", "Ga", "Ga", "O", "Ga", "Ga", "Ga", "O", "O", "O", "O", "O", "O", "O", "O", "O", "O", "O", "Ga", "Ga", "Ga", "Ga", "Ga", "Ga", "O", "O", "O", "O", "O", "O", "Ga", "Ga", "Ga", "Ga", "Ga", "Ga", "O", "O", "O", "O", "O", "O", "O", "O", "O", "O", "O", "O", "Ga", "Ga", "Ga", "Ga", "Ga", "Ga", "O", "O", "O", "O", "O", "O", "Ga", "Ga", "Ga", "Ga", "Ga", "Ga", "O", "O", "O", "O", "O", "O", "O", "O", "O", "O", "O", "Ga", "Ga", "Ga", "O", "Ga", "Ga", "Ga", "O", "O", "O", "O", "O", "O", "Ga", "Ga", "Ga", "Ga", "O", "O", "Ga", "O", "Ga", "O", "O", "O", "B", "B", "Ni", "Ni", "Ni", "Ni", "Ni", "Ni", "Ni", "Ni", "B", "B", "B", "B", "B", "B", "B", "B", "Ni", "Ni", "Ni", "Ni", "Ni", "Ni", "Ni", "Ni", "B", "B", "B", "B", "B", "B", "B", "B", "Ni", "Ni", "Ni", "Ni", "Ni", "Ni", "Ni", "Ni", "B", "B", "B", "B", "B", "B", "B", "B", "Ni", "Ni", "Ni", "Ni", "Ni", "Ni", "Ni", "Ni", "B", "B", "B", "B", "B", "B", "B", "B"], "cartesian_positions_angstrom": [[-1.118, -0.04, -15.665], [-1.113, 2.924, -15.617], [-5.704, 4.355, -15.508], [-5.688, 1.447, -15.518], [-3.166, 1.462, -15.459], [-3.187, 4.335, -15.382], [-7.728, 2.841, -15.33], [-7.736, 0.05, -15.319], [-8.945, 4.344, -14.499], [-4.443, 2.896, -14.508], [-4.436, 0.001, -14.51], [-1.498, 1.428, -14.186], [-1.52, 4.35, -13.913], [-6.146, 2.881, -13.837], [-6.147, 0.018, -13.832], [-2.691, 0.035, -13.479], [-2.706, 2.852, -13.416], [-0.288, 0.136, -13.357], [-0.274, 2.751, -13.322], [-7.339, 4.348, -13.306], [-7.293, 1.448, -13.171], [-4.811, 4.349, -13.162], [-4.805, 1.442, -13.147], [-1.584, 1.433, -12.379], [-7.472, 1.673, -10.994], [-4.631, 1.682, -10.993], [-7.482, 4.298, -10.934], [-4.624, 4.303, -10.967], [-8.999, 3.056, -10.981], [-3.085, 3.022, -10.979], [-1.655, 1.411, -10.956], [-6.058, 2.987, -10.696], [-1.502, 4.11, -10.746], [-7.561, 0.101, -10.019], [-4.569, 0.102, -10.017], [-1.525, 5.696, -9.891], [-9.071, 0.071, -8.972], [-9.062, 2.863, -8.964], [-6.064, 0.088, -8.944], [-3.077, 2.875, -8.948], [-3.082, 0.047, -8.947], [-6.061, 2.933, -8.806], [-1.51, 2.909, -7.979], [-7.616, 2.931, -7.831], [-4.517, 2.931, -7.814], [-1.509, 4.522, -7.053], [-6.071, 5.735, -7.025], [-9.11, 5.748, -7.037], [-3.034, 5.739, -7.025], [-7.6, 4.537, -6.941], [-4.547, 4.531, -6.915], [-1.514, 1.35, -6.898], [-7.597, 1.34, -6.851], [-4.548, 1.336, -6.843], [-3.016, 0.158, -5.033], [-0.015, 0.158, -5.036], [-6.077, 0.162, -5.025], [-3.038, 2.77, -4.931], [0.0, 2.77, -4.931], [-6.076, 2.77, -4.931], [-1.519, 1.561, -4.864], [-7.596, 1.561, -4.864], [-4.557, 1.561, -4.864], [-3.038, 4.38, -4.054], [0.0, 4.38, -4.054], [-6.076, 4.38, -4.054], [-1.519, 4.423, -3.02], [-7.596, 4.423, -3.02], [-4.557, 4.423, -3.02], [-1.519, 1.426, -2.931], [-7.596, 1.426, -2.931], [-4.557, 1.426, -2.931], [0.0, 1.469, -1.897], [-6.076, 1.469, -1.897], [-3.038, 1.469, -1.897], [-1.519, 4.288, -1.087], [-7.596, 4.288, -1.087], [-4.557, 4.288, -1.087], [0.0, 3.079, -1.02], [-6.076, 3.079, -1.02], [-3.038, 3.079, -1.02], [0.0, 5.69, -0.913], [-6.076, 5.69, -0.913], [-3.038, 5.69, -0.913], [-1.519, 4.504, 0.913], [-7.596, 4.504, 0.913], [-4.557, 4.504, 0.913], [-1.519, 1.308, 1.02], [-7.596, 1.308, 1.02], [-4.557, 1.308, 1.02], [0.0, 0.099, 1.087], [-6.076, 0.099, 1.087], [-3.038, 0.099, 1.087], [-1.519, 2.918, 1.897], [-7.596, 2.918, 1.897], [-4.557, 2.918, 1.897], [0.0, 2.961, 2.931], [-6.076, 2.961, 2.931], [-3.038, 2.961, 2.931], [0.0, 5.772, 3.02], [-6.076, 5.772, 3.02], [-3.038, 5.772, 3.02], [-7.596, 0.006, 4.054], [-4.557, 0.006, 4.054], [-1.519, 0.006, 4.054], [0.0, 2.826, 4.864], [-6.076, 2.826, 4.864], [-3.038, 2.826, 4.864], [-7.596, 1.616, 4.931], [-4.557, 1.616, 4.931], [-1.519, 1.616, 4.931], [-7.582, 4.229, 5.039], [-4.585, 4.228, 5.03], [-1.51, 4.228, 5.036], [-3.062, 3.059, 6.836], [-9.09, 3.049, 6.87], [-6.089, 3.034, 6.906], [-3.059, 5.68, 6.899], [-9.093, 5.674, 6.964], [-4.559, 4.463, 7.003], [-7.6, 4.448, 7.028], [-1.524, 4.483, 7.011], [-6.089, 5.674, 7.037], [-3.097, 1.467, 7.807], [-9.074, 1.467, 7.872], [-6.093, 1.469, 7.965], [-1.55, 1.49, 8.78], [-4.506, 4.335, 8.921], [-1.541, 4.339, 8.904], [-4.544, 1.482, 8.966], [-7.615, 4.334, 8.988], [-7.609, 1.489, 9.033], [-6.041, 4.369, 9.872], [-0.053, 4.361, 9.987], [-3.014, 4.36, 9.998], [-1.572, 1.463, 10.672], [-5.888, 0.037, 10.972], [-5.884, 2.899, 10.982], [-4.4, 1.466, 10.992], [-0.181, 0.145, 10.873], [-7.912, 1.466, 11.057], [-2.966, 0.144, 10.935], [-0.191, 2.791, 10.919], [-2.962, 2.783, 10.961], [-5.957, 5.81, 12.409], [-5.952, 2.933, 12.414], [-2.867, 5.855, 13.268], [-2.869, 2.887, 13.274], [-7.316, 1.464, 13.269], [-7.324, 4.375, 13.324], [-0.319, 2.926, 13.443], [-0.326, 5.817, 13.461], [-4.929, 1.464, 13.427], [-4.953, 4.374, 13.525], [-1.585, 4.371, 13.961], [-1.556, 1.467, 13.957], [-6.173, 2.93, 14.187], [-6.171, 5.813, 14.191], [-3.26, 4.372, 14.618], [-3.255, 1.465, 14.64], [-7.885, 2.929, 14.714], [-7.884, 5.816, 14.717], [-0.053, 4.369, 15.515], [-0.048, 1.47, 15.533], [-4.582, 2.892, 15.538], [-4.583, 5.85, 15.539], [-6.638, 1.47, 15.704], [-6.633, 4.371, 15.766], [-2.068, 2.916, 15.677], [-2.067, 5.825, 15.678], [-3.375, 1.467, 16.472], [-3.389, 4.372, 16.438], [-7.973, 2.924, 16.51], [-7.973, 5.821, 16.508], [-5.064, 1.47, 17.051], [-5.052, 4.373, 17.05], [-0.518, 2.924, 17.043], [-0.517, 5.819, 17.039], [-1.843, 1.466, 17.821], [-1.845, 4.371, 17.817], [-6.395, 2.919, 17.85], [-6.398, 5.828, 17.852], [-8.434, 1.469, 18.05], [-8.432, 4.371, 18.072], [-3.876, 2.921, 18.018], [-3.878, 5.826, 18.022], [-5.214, 1.47, 18.844], [-5.215, 4.374, 18.843], [-0.643, 2.922, 18.827], [-0.643, 5.82, 18.82], [-6.878, 1.47, 19.405], [-6.874, 4.372, 19.414], [-2.31, 2.921, 19.366], [-2.317, 5.825, 19.357], [-3.648, 1.469, 20.141], [-3.643, 4.373, 20.137], [-8.198, 2.928, 20.199], [-8.191, 5.818, 20.19], [-1.117, 1.457, 20.333], [-1.127, 4.385, 20.351], [-5.679, 2.926, 20.402], [-5.68, 5.822, 20.401], [-6.988, 1.471, 21.209], [-7.011, 4.371, 21.226], [-2.45, 2.905, 21.146], [-2.451, 5.841, 21.143], [-8.639, 1.466, 21.751], [-8.703, 4.376, 21.78], [-4.118, 2.912, 21.73], [-4.125, 5.837, 21.728]]}}, {"contact_face": "(010)", "contact_strains_percent": [2.5, -0.5], "area_angstrom2": 35.3, "formula": "B29Ga32Ni32O48", "electron_barrier_eV": 0.39, "hole_barrier_eV": 3.79, "interface_energy_J_per_m2": 1.79, "k_mesh": [6, 4, 1], "largest_force_eV_per_angstrom": 0.077, "relaxation_settled": true, "thickest_mixed_layer_angstrom": 0.0, "contact_atoms": 61, "contact_atoms_over_3.6_angstrom_from_the_semiconductors": 48, "structure_from_the_learned_potential": {"lattice_angstrom": [[0.0, 5.808, 0.0], [-6.077, 0.0, 0.0], [3.039, -0.02, 38.752]], "species": ["Ni", "Ni", "Ni", "Ni", "B", "B", "B", "B", "B", "B", "Ni", "Ni", "Ni", "Ni", "Ga", "O", "O", "O", "O", "Ga", "Ga", "Ga", "O", "O", "O", "O", "Ga", "Ga", "Ga", "Ga", "O", "O", "O", "O", "O", "O", "O", "O", "Ga", "Ga", "Ga", "Ga", "O", "O", "O", "O", "Ga", "Ga", "Ga", "Ga", "O", "O", "O", "O", "O", "O", "O", "O", "Ga", "Ga", "Ga", "Ga", "O", "O", "O", "O", "Ga", "Ga", "Ga", "Ga", "O", "O", "O", "O", "O", "O", "O", "O", "Ga", "Ga", "Ga", "Ga", "O", "O", "O", "O", "Ga", "Ga", "Ga", "O", "O", "O", "O", "Ga", "Ni", "Ni", "Ni", "Ni", "B", "B", "B", "B", "B", "B", "B", "Ni", "Ni", "Ni", "Ni", "Ni", "Ni", "Ni", "Ni", "B", "B", "B", "B", "B", "B", "B", "B", "Ni", "Ni", "Ni", "Ni", "Ni", "Ni", "Ni", "Ni", "B", "B", "B", "B", "B", "B", "B", "B", "Ni", "Ni", "Ni", "Ni"], "cartesian_positions_angstrom": [[-3.04, 4.326, -15.006], [-3.042, 1.534, -15.008], [-0.002, 1.416, -14.956], [-0.003, 4.446, -14.955], [-4.546, 2.928, -14.414], [-1.537, 2.929, -14.415], [-4.589, 0.023, -14.384], [-1.495, 0.023, -14.383], [-3.043, 0.022, -13.437], [-0.005, 2.928, -13.393], [-1.596, 1.502, -13.027], [-4.488, 1.503, -13.027], [-4.491, 4.35, -13.022], [-1.593, 4.351, -13.022], [-6.078, 2.926, -10.947], [-4.53, 1.621, -10.996], [-1.546, 1.62, -10.996], [-4.529, 4.233, -10.979], [-1.547, 4.233, -10.979], [-3.039, 2.925, -10.77], [-1.524, 0.026, -10.015], [-4.547, 0.026, -10.015], [-6.074, 0.053, -9.026], [-3.036, 0.055, -9.002], [-6.078, 2.902, -8.982], [-3.04, 2.9, -8.894], [-4.584, 2.924, -7.867], [-1.495, 2.924, -7.866], [-6.077, 5.753, -7.035], [-3.039, 5.742, -7.032], [-1.512, 4.542, -7.028], [-4.565, 4.542, -7.029], [-1.511, 1.339, -6.913], [-4.566, 1.339, -6.913], [-3.038, 0.15, -5.078], [0.001, 0.152, -5.071], [-3.038, 2.77, -4.931], [0.0, 2.77, -4.931], [-1.519, 1.561, -4.864], [-4.557, 1.561, -4.864], [-3.038, 4.38, -4.054], [0.0, 4.38, -4.054], [-1.519, 4.423, -3.02], [-4.557, 4.423, -3.02], [-1.519, 1.426, -2.931], [-4.557, 1.426, -2.931], [0.0, 1.469, -1.897], [-3.038, 1.469, -1.897], [-1.519, 4.288, -1.087], [-4.557, 4.288, -1.087], [0.0, 3.079, -1.02], [-3.038, 3.079, -1.02], [0.0, 5.69, -0.913], [-3.038, 5.69, -0.913], [-1.519, 4.504, 0.913], [-4.557, 4.504, 0.913], [-1.519, 1.308, 1.02], [-4.557, 1.308, 1.02], [0.0, 0.099, 1.087], [-3.038, 0.099, 1.087], [-1.519, 2.918, 1.897], [-4.557, 2.918, 1.897], [0.0, 2.961, 2.931], [-3.038, 2.961, 2.931], [0.0, 5.772, 3.02], [-3.038, 5.772, 3.02], [-4.557, 0.006, 4.054], [-1.519, 0.006, 4.054], [0.0, 2.826, 4.864], [-3.038, 2.826, 4.864], [-4.557, 1.616, 4.931], [-1.519, 1.616, 4.931], [-4.557, 4.236, 5.083], [-1.519, 4.234, 5.072], [-0.012, 3.045, 6.914], [-3.027, 3.046, 6.914], [-0.012, 5.641, 7.033], [-3.028, 5.64, 7.034], [-4.559, 4.446, 7.04], [-1.52, 4.432, 7.04], [-0.034, 1.457, 7.853], [-3.004, 1.457, 7.852], [-4.557, 1.482, 8.859], [-1.52, 1.479, 8.98], [-4.557, 4.326, 9.018], [-1.519, 4.326, 9.049], [-3.046, 4.354, 10.042], [-6.067, 4.354, 10.043], [-4.558, 1.455, 10.716], [-6.032, 0.166, 10.989], [-3.083, 0.166, 10.99], [-6.031, 2.74, 11.008], [-3.085, 2.74, 11.008], [-1.52, 1.456, 10.942], [-0.072, 5.707, 13.046], [-2.968, 5.705, 13.046], [-2.969, 3.028, 13.05], [-0.073, 3.026, 13.05], [-1.524, 1.461, 13.418], [-4.561, 4.367, 13.535], [-1.521, 4.367, 13.557], [-3.052, 1.462, 14.424], [-6.069, 1.463, 14.424], [-6.053, 4.368, 14.541], [-3.067, 4.368, 14.541], [-4.56, 0.103, 15.025], [-4.56, 2.825, 15.026], [-1.521, 0.04, 15.074], [-1.521, 2.887, 15.075], [-3.04, 1.464, 16.547], [-0.006, 1.463, 16.547], [-3.05, 4.366, 16.569], [0.005, 4.367, 16.569], [-4.562, 5.828, 17.102], [-1.523, 5.821, 17.123], [-4.561, 2.904, 17.102], [-1.524, 2.91, 17.123], [-3.045, 5.822, 18.098], [-0.001, 5.822, 18.1], [-3.045, 2.908, 18.101], [-0.001, 2.908, 18.098], [-4.558, 4.366, 18.658], [-1.522, 4.365, 18.663], [-4.558, 1.462, 18.66], [-1.521, 1.462, 18.665], [-3.042, 5.816, 20.175], [-0.002, 5.816, 20.175], [-3.042, 2.912, 20.176], [-0.002, 2.912, 20.173], [-4.56, 4.365, 20.735], [-1.524, 4.365, 20.738], [-4.56, 1.458, 20.737], [-1.524, 1.458, 20.738], [-3.042, 4.37, 21.732], [-0.003, 4.358, 21.72], [-3.041, 1.452, 21.732], [-0.003, 1.464, 21.719], [-4.538, 2.911, 22.276], [-1.54, 2.912, 22.276], [-4.559, 5.815, 22.282], [-1.519, 5.814, 22.282]]}, "structure_relaxed_in_r2scan": {"lattice_angstrom": [[0.0, 5.808, 0.0], [-6.077, 0.0, 0.0], [3.036, -0.011, 38.808]], "species": ["Ni", "Ni", "Ni", "Ni", "B", "B", "B", "B", "B", "B", "Ni", "Ni", "Ni", "Ni", "Ga", "O", "O", "O", "O", "Ga", "Ga", "Ga", "O", "O", "O", "O", "Ga", "Ga", "Ga", "Ga", "O", "O", "O", "O", "O", "O", "O", "O", "Ga", "Ga", "Ga", "Ga", "O", "O", "O", "O", "Ga", "Ga", "Ga", "Ga", "O", "O", "O", "O", "O", "O", "O", "O", "Ga", "Ga", "Ga", "Ga", "O", "O", "O", "O", "Ga", "Ga", "Ga", "Ga", "O", "O", "O", "O", "O", "O", "O", "O", "Ga", "Ga", "Ga", "Ga", "O", "O", "O", "O", "Ga", "Ga", "Ga", "O", "O", "O", "O", "Ga", "Ni", "Ni", "Ni", "Ni", "B", "B", "B", "B", "B", "B", "B", "Ni", "Ni", "Ni", "Ni", "Ni", "Ni", "Ni", "Ni", "B", "B", "B", "B", "B", "B", "B", "B", "Ni", "Ni", "Ni", "Ni", "Ni", "Ni", "Ni", "Ni", "B", "B", "B", "B", "B", "B", "B", "B", "Ni", "Ni", "Ni", "Ni"], "cartesian_positions_angstrom": [[-3.043, 4.361, -15.042], [-3.046, 1.486, -15.044], [-0.002, 1.391, -14.943], [-0.005, 4.458, -14.941], [-4.572, 2.924, -14.452], [-1.513, 2.923, -14.452], [-4.577, 0.019, -14.353], [-1.508, 0.02, -14.353], [-3.041, 0.019, -13.465], [-0.005, 2.922, -13.392], [-1.675, 1.581, -13.024], [-4.412, 1.58, -13.024], [-4.411, 4.264, -13.021], [-1.676, 4.263, -13.018], [-6.078, 2.924, -10.929], [-4.561, 1.602, -10.946], [-1.518, 1.602, -10.946], [-4.56, 4.248, -10.931], [-1.519, 4.248, -10.931], [-3.039, 2.922, -10.863], [-1.52, 0.025, -9.97], [-4.558, 0.024, -9.971], [-6.077, 0.048, -8.953], [-3.039, 0.049, -8.953], [-6.077, 2.904, -8.934], [-3.039, 2.904, -8.918], [-4.566, 2.921, -7.88], [-1.512, 2.921, -7.88], [-6.077, 5.735, -7.023], [-3.039, 5.734, -7.023], [-1.519, 4.523, -6.973], [-4.558, 4.522, -6.973], [-1.519, 1.34, -6.875], [-4.558, 1.34, -6.875], [-3.039, 0.158, -5.039], [-0.0, 0.158, -5.038], [-3.038, 2.77, -4.931], [0.0, 2.77, -4.931], [-1.519, 1.561, -4.864], [-4.557, 1.561, -4.864], [-3.038, 4.38, -4.054], [0.0, 4.38, -4.054], [-1.519, 4.423, -3.02], [-4.557, 4.423, -3.02], [-1.519, 1.426, -2.931], [-4.557, 1.426, -2.931], [0.0, 1.469, -1.897], [-3.038, 1.469, -1.897], [-1.519, 4.288, -1.087], [-4.557, 4.288, -1.087], [0.0, 3.079, -1.02], [-3.038, 3.079, -1.02], [0.0, 5.69, -0.913], [-3.038, 5.69, -0.913], [-1.519, 4.504, 0.913], [-4.557, 4.504, 0.913], [-1.519, 1.308, 1.02], [-4.557, 1.308, 1.02], [0.0, 0.099, 1.087], [-3.038, 0.099, 1.087], [-1.519, 2.918, 1.897], [-4.557, 2.918, 1.897], [0.0, 2.961, 2.931], [-3.038, 2.961, 2.931], [0.0, 5.772, 3.02], [-3.038, 5.772, 3.02], [-4.557, 0.006, 4.054], [-1.519, 0.006, 4.054], [0.0, 2.826, 4.864], [-3.038, 2.826, 4.864], [-4.557, 1.616, 4.931], [-1.519, 1.616, 4.931], [-4.558, 4.227, 5.044], [-1.519, 4.223, 5.03], [-0.016, 3.046, 6.87], [-3.023, 3.046, 6.87], [-0.016, 5.65, 6.963], [-3.023, 5.65, 6.964], [-4.558, 4.457, 7.034], [-1.519, 4.435, 7.044], [-0.045, 1.452, 7.84], [-2.994, 1.452, 7.84], [-4.558, 1.478, 8.793], [-1.519, 1.477, 8.95], [-4.558, 4.333, 8.959], [-1.52, 4.336, 9.016], [-3.057, 4.352, 10.024], [-6.059, 4.352, 10.024], [-4.558, 1.454, 10.658], [-6.001, 0.161, 10.954], [-3.115, 0.161, 10.953], [-6.002, 2.743, 10.97], [-3.115, 2.743, 10.968], [-1.52, 1.452, 11.006], [-0.054, 5.681, 13.077], [-2.987, 5.682, 13.079], [-2.987, 3.044, 13.077], [-0.054, 3.044, 13.077], [-1.52, 1.458, 13.323], [-4.558, 4.363, 13.508], [-1.521, 4.362, 13.545], [-3.031, 1.459, 14.389], [-6.086, 1.459, 14.389], [-6.036, 4.361, 14.552], [-3.081, 4.362, 14.552], [-4.559, 0.094, 15.043], [-4.558, 2.824, 15.045], [-1.518, 0.032, 15.088], [-1.519, 2.884, 15.088], [-3.033, 1.457, 16.551], [-0.008, 1.458, 16.554], [-3.042, 4.364, 16.564], [0.001, 4.365, 16.566], [-4.557, 5.827, 17.113], [-1.522, 5.818, 17.138], [-4.558, 2.899, 17.11], [-1.521, 2.907, 17.132], [-3.047, 5.815, 18.102], [0.007, 5.816, 18.102], [-3.047, 2.91, 18.1], [0.006, 2.91, 18.099], [-4.56, 4.36, 18.698], [-1.522, 4.359, 18.689], [-4.559, 1.461, 18.697], [-1.522, 1.462, 18.688], [-3.035, 5.814, 20.179], [-0.007, 5.814, 20.182], [-3.036, 2.913, 20.192], [-0.007, 2.914, 20.186], [-4.558, 4.368, 20.784], [-1.527, 4.367, 20.785], [-4.558, 1.455, 20.782], [-1.527, 1.456, 20.787], [-3.045, 4.378, 21.773], [-0.004, 4.367, 21.749], [-3.044, 1.444, 21.771], [-0.004, 1.457, 21.747], [-4.544, 2.911, 22.312], [-1.545, 2.914, 22.309], [-4.548, 5.816, 22.326], [-1.541, 5.814, 22.323]]}}, {"contact_face": "(010)", "contact_strains_percent": [4.1, -2.0], "area_angstrom2": 35.3, "formula": "B29Ga32Ni32O48", "electron_barrier_eV": 0.43, "hole_barrier_eV": 3.75, "interface_energy_J_per_m2": 1.85, "k_mesh": [6, 4, 1], "largest_force_eV_per_angstrom": 0.073, "relaxation_settled": true, "thickest_mixed_layer_angstrom": 0.0, "contact_atoms": 61, "contact_atoms_over_3.6_angstrom_from_the_semiconductors": 48, "structure_from_the_learned_potential": {"lattice_angstrom": [[0.0, 5.808, 0.0], [-6.077, 0.0, 0.0], [0.007, -0.015, 38.714]], "species": ["Ni", "Ni", "Ni", "Ni", "B", "B", "B", "B", "B", "B", "Ni", "Ni", "Ni", "Ni", "Ga", "O", "O", "O", "O", "Ga", "Ga", "Ga", "O", "O", "O", "O", "Ga", "Ga", "Ga", "Ga", "O", "O", "O", "O", "O", "O", "O", "O", "Ga", "Ga", "Ga", "Ga", "O", "O", "O", "O", "Ga", "Ga", "Ga", "Ga", "O", "O", "O", "O", "O", "O", "O", "O", "Ga", "Ga", "Ga", "Ga", "O", "O", "O", "O", "Ga", "Ga", "Ga", "Ga", "O", "O", "O", "O", "O", "O", "O", "O", "Ga", "Ga", "Ga", "Ga", "O", "O", "O", "O", "Ga", "Ga", "Ga", "O", "O", "O", "O", "Ga", "Ni", "Ni", "Ni", "Ni", "B", "B", "B", "B", "B", "B", "B", "Ni", "Ni", "Ni", "Ni", "Ni", "Ni", "Ni", "Ni", "B", "B", "B", "B", "B", "B", "B", "B", "Ni", "Ni", "Ni", "Ni", "Ni", "Ni", "Ni", "Ni", "B", "B", "B", "B", "B", "B", "B", "B", "Ni", "Ni", "Ni", "Ni"], "cartesian_positions_angstrom": [[-1.549, 0.023, -14.996], [-4.538, 0.022, -14.995], [-4.577, 2.929, -14.975], [-1.51, 2.928, -14.975], [-0.006, 1.563, -14.372], [-0.006, 4.292, -14.371], [-3.044, 1.406, -14.375], [-3.044, 4.45, -14.372], [-0.006, 0.024, -13.421], [-3.044, 2.93, -13.374], [-4.571, 1.44, -13.025], [-1.521, 1.436, -13.025], [-1.52, 4.42, -13.02], [-4.572, 4.415, -13.021], [-3.039, 2.926, -10.957], [-1.478, 1.627, -11.002], [-4.598, 1.627, -11.002], [-4.599, 4.228, -10.986], [-1.477, 4.228, -10.985], [-0.001, 2.925, -10.74], [-1.506, 0.027, -10.026], [-4.565, 0.027, -10.027], [-3.036, 0.054, -9.04], [-6.074, 0.056, -9.005], [-3.039, 2.904, -8.989], [-6.077, 2.901, -8.876], [-4.526, 2.926, -7.861], [-1.552, 2.926, -7.861], [-3.038, 5.758, -7.038], [-6.077, 5.743, -7.035], [-1.529, 4.545, -7.03], [-4.547, 4.546, -7.029], [-1.529, 1.34, -6.914], [-4.546, 1.34, -6.914], [-3.038, 0.152, -5.072], [0.001, 0.15, -5.081], [-3.038, 2.77, -4.931], [0.0, 2.77, -4.931], [-1.519, 1.561, -4.864], [-4.557, 1.561, -4.864], [-3.038, 4.38, -4.054], [0.0, 4.38, -4.054], [-1.519, 4.423, -3.02], [-4.557, 4.423, -3.02], [-1.519, 1.426, -2.931], [-4.557, 1.426, -2.931], [0.0, 1.469, -1.897], [-3.038, 1.469, -1.897], [-1.519, 4.288, -1.087], [-4.557, 4.288, -1.087], [0.0, 3.079, -1.02], [-3.038, 3.079, -1.02], [0.0, 5.69, -0.913], [-3.038, 5.69, -0.913], [-1.519, 4.504, 0.913], [-4.557, 4.504, 0.913], [-1.519, 1.308, 1.02], [-4.557, 1.308, 1.02], [0.0, 0.099, 1.087], [-3.038, 0.099, 1.087], [-1.519, 2.918, 1.897], [-4.557, 2.918, 1.897], [0.0, 2.961, 2.931], [-3.038, 2.961, 2.931], [0.0, 5.772, 3.02], [-3.038, 5.772, 3.02], [-4.557, 0.006, 4.054], [-1.519, 0.006, 4.054], [0.0, 2.826, 4.864], [-3.038, 2.826, 4.864], [-4.557, 1.616, 4.931], [-1.519, 1.616, 4.931], [-4.557, 4.233, 5.07], [-1.519, 4.236, 5.083], [-3.051, 3.046, 6.913], [-6.062, 3.046, 6.913], [-3.051, 5.646, 7.031], [-6.064, 5.646, 7.031], [-1.52, 4.451, 7.038], [-4.558, 4.434, 7.039], [-6.037, 1.46, 7.856], [-3.076, 1.46, 7.856], [-1.518, 1.483, 8.855], [-4.556, 1.48, 8.994], [-1.519, 4.327, 9.008], [-4.557, 4.327, 9.048], [-0.011, 4.357, 10.036], [-3.026, 4.356, 10.037], [-1.52, 1.457, 10.71], [-2.984, 0.162, 10.989], [-0.056, 0.162, 10.989], [-2.981, 2.748, 11.008], [-0.059, 2.749, 11.007], [-4.558, 1.459, 10.968], [-3.146, 5.711, 13.037], [-5.972, 5.712, 13.037], [-5.973, 3.024, 13.04], [-3.143, 3.027, 13.041], [-4.56, 1.463, 13.405], [-1.522, 4.368, 13.472], [-4.56, 4.367, 13.544], [-1.521, 0.073, 14.403], [-1.521, 2.855, 14.408], [-4.559, 2.863, 14.524], [-4.559, 0.062, 14.525], [-2.976, 1.462, 15.009], [-0.063, 1.462, 15.01], [-3.032, 4.366, 15.079], [-0.008, 4.365, 15.08], [-1.521, 5.821, 16.518], [-1.521, 2.911, 16.519], [-4.56, 5.831, 16.552], [-4.559, 2.902, 16.552], [-3.032, 1.462, 17.072], [-3.036, 4.365, 17.096], [-0.008, 1.461, 17.072], [-0.005, 4.366, 17.097], [-3.033, 5.822, 18.092], [-3.033, 2.908, 18.094], [-0.006, 5.821, 18.094], [-0.005, 2.908, 18.093], [-4.556, 1.462, 18.644], [-4.556, 4.366, 18.644], [-1.518, 1.463, 18.638], [-1.518, 4.366, 18.64], [-3.038, 5.818, 20.145], [-3.038, 2.913, 20.15], [-0.0, 5.818, 20.152], [-0.0, 2.914, 20.146], [-4.557, 1.462, 20.695], [-4.557, 4.364, 20.697], [-1.518, 1.462, 20.695], [-1.518, 4.364, 20.696], [-4.559, 5.817, 21.703], [-4.552, 2.913, 21.709], [-1.514, 5.817, 21.702], [-1.522, 2.913, 21.709], [0.002, 1.473, 22.258], [0.002, 4.354, 22.258], [-3.036, 1.459, 22.254], [-3.036, 4.369, 22.254]]}, "structure_relaxed_in_r2scan": {"lattice_angstrom": [[0.0, 5.808, 0.0], [-6.077, 0.0, 0.0], [0.004, -0.015, 38.721]], "species": ["Ni", "Ni", "Ni", "Ni", "B", "B", "B", "B", "B", "B", "Ni", "Ni", "Ni", "Ni", "Ga", "O", "O", "O", "O", "Ga", "Ga", "Ga", "O", "O", "O", "O", "Ga", "Ga", "Ga", "Ga", "O", "O", "O", "O", "O", "O", "O", "O", "Ga", "Ga", "Ga", "Ga", "O", "O", "O", "O", "Ga", "Ga", "Ga", "Ga", "O", "O", "O", "O", "O", "O", "O", "O", "Ga", "Ga", "Ga", "Ga", "O", "O", "O", "O", "Ga", "Ga", "Ga", "Ga", "O", "O", "O", "O", "O", "O", "O", "O", "Ga", "Ga", "Ga", "Ga", "O", "O", "O", "O", "Ga", "Ga", "Ga", "O", "O", "O", "O", "Ga", "Ni", "Ni", "Ni", "Ni", "B", "B", "B", "B", "B", "B", "B", "Ni", "Ni", "Ni", "Ni", "Ni", "Ni", "Ni", "Ni", "B", "B", "B", "B", "B", "B", "B", "B", "Ni", "Ni", "Ni", "Ni", "Ni", "Ni", "Ni", "Ni", "B", "B", "B", "B", "B", "B", "B", "B", "Ni", "Ni", "Ni", "Ni"], "cartesian_positions_angstrom": [[-1.514, 0.024, -15.016], [-4.566, 0.026, -15.015], [-4.599, 2.931, -14.956], [-1.486, 2.933, -14.958], [-0.004, 1.552, -14.345], [-0.001, 4.309, -14.345], [-3.041, 1.45, -14.401], [-3.04, 4.41, -14.401], [-0.003, 0.026, -13.449], [-3.04, 2.931, -13.329], [-4.494, 1.36, -13.015], [-1.588, 1.362, -13.018], [-1.585, 4.497, -13.013], [-4.494, 4.497, -13.014], [-3.041, 2.932, -11.042], [-1.442, 1.642, -10.954], [-4.64, 1.642, -10.953], [-4.638, 4.226, -10.936], [-1.443, 4.226, -10.937], [-0.003, 2.933, -10.671], [-1.505, 0.035, -10.02], [-4.576, 0.034, -10.019], [-3.04, 0.05, -9.013], [-6.079, 0.054, -8.958], [-3.04, 2.91, -8.96], [-6.079, 2.909, -8.8], [-4.513, 2.934, -7.851], [-1.568, 2.934, -7.851], [-3.04, 5.759, -7.044], [-6.079, 5.736, -7.034], [-1.536, 4.542, -6.964], [-4.544, 4.543, -6.965], [-1.537, 1.342, -6.871], [-4.543, 1.342, -6.871], [-3.039, 0.163, -5.03], [-0.0, 0.159, -5.044], [-3.038, 2.77, -4.931], [0.0, 2.77, -4.931], [-1.519, 1.561, -4.864], [-4.557, 1.561, -4.864], [-3.038, 4.38, -4.054], [0.0, 4.38, -4.054], [-1.519, 4.423, -3.02], [-4.557, 4.423, -3.02], [-1.519, 1.426, -2.931], [-4.557, 1.426, -2.931], [0.0, 1.469, -1.897], [-3.038, 1.469, -1.897], [-1.519, 4.288, -1.087], [-4.557, 4.288, -1.087], [0.0, 3.079, -1.02], [-3.038, 3.079, -1.02], [0.0, 5.69, -0.913], [-3.038, 5.69, -0.913], [-1.519, 4.504, 0.913], [-4.557, 4.504, 0.913], [-1.519, 1.308, 1.02], [-4.557, 1.308, 1.02], [0.0, 0.099, 1.087], [-3.038, 0.099, 1.087], [-1.519, 2.918, 1.897], [-4.557, 2.918, 1.897], [0.0, 2.961, 2.931], [-3.038, 2.961, 2.931], [0.0, 5.772, 3.02], [-3.038, 5.772, 3.02], [-4.557, 0.006, 4.054], [-1.519, 0.006, 4.054], [0.0, 2.826, 4.864], [-3.038, 2.826, 4.864], [-4.557, 1.616, 4.931], [-1.519, 1.616, 4.931], [-4.557, 4.223, 5.027], [-1.519, 4.226, 5.038], [-3.052, 3.045, 6.867], [-6.062, 3.045, 6.867], [-3.051, 5.654, 6.956], [-6.063, 5.655, 6.956], [-1.519, 4.459, 7.032], [-4.557, 4.438, 7.045], [-6.037, 1.453, 7.847], [-3.078, 1.453, 7.848], [-1.518, 1.479, 8.812], [-4.558, 1.479, 8.946], [-1.518, 4.333, 8.952], [-4.558, 4.338, 9.007], [-0.018, 4.355, 10.02], [-3.02, 4.355, 10.018], [-1.519, 1.457, 10.69], [-2.971, 0.159, 10.948], [-0.068, 0.158, 10.952], [-2.968, 2.753, 10.967], [-0.07, 2.753, 10.97], [-4.556, 1.457, 11.0], [-3.112, 5.712, 13.076], [-6.003, 5.715, 13.076], [-6.0, 3.019, 13.078], [-3.115, 3.022, 13.075], [-4.556, 1.461, 13.332], [-1.519, 4.367, 13.5], [-4.557, 4.368, 13.569], [-1.52, 0.084, 14.419], [-1.518, 2.842, 14.418], [-4.557, 2.837, 14.514], [-4.556, 0.088, 14.515], [-2.995, 1.463, 15.044], [-0.042, 1.462, 15.044], [-3.023, 4.364, 15.1], [-0.015, 4.369, 15.098], [-1.521, 5.822, 16.529], [-1.517, 2.912, 16.526], [-4.554, 5.815, 16.545], [-4.559, 2.918, 16.543], [-3.03, 1.465, 17.098], [-3.032, 4.365, 17.125], [-0.006, 1.464, 17.102], [-0.005, 4.366, 17.128], [-3.036, 5.825, 18.089], [-3.035, 2.909, 18.087], [-0.001, 5.825, 18.087], [-0.001, 2.909, 18.088], [-4.554, 1.464, 18.668], [-4.555, 4.366, 18.666], [-1.52, 1.464, 18.67], [-1.52, 4.366, 18.666], [-3.038, 5.816, 20.138], [-3.04, 2.919, 20.154], [0.002, 5.815, 20.138], [0.001, 2.919, 20.142], [-4.557, 1.463, 20.721], [-4.557, 4.368, 20.721], [-1.516, 1.463, 20.72], [-1.518, 4.367, 20.721], [-4.568, 5.822, 21.69], [-4.559, 2.913, 21.713], [-1.506, 5.822, 21.687], [-1.516, 2.914, 21.711], [0.001, 1.486, 22.266], [0.002, 4.346, 22.262], [-3.036, 1.462, 22.258], [-3.038, 4.37, 22.254]]}}, {"contact_face": "(130)", "contact_strains_percent": [2.5, 1.9], "area_angstrom2": 35.3, "formula": "B28Ga32Ni28O48", "electron_barrier_eV": 0.03, "hole_barrier_eV": 4.16, "interface_energy_J_per_m2": 1.94, "k_mesh": [6, 4, 1], "largest_force_eV_per_angstrom": 0.028, "relaxation_settled": true, "thickest_mixed_layer_angstrom": 0.0, "contact_atoms": 56, "contact_atoms_over_3.6_angstrom_from_the_semiconductors": 40, "structure_from_the_learned_potential": {"lattice_angstrom": [[0.0, 5.808, 0.0], [-6.077, 0.0, 0.0], [0.0, 0.537, 37.276]], "species": ["B", "B", "Ni", "Ni", "Ni", "Ni", "B", "B", "Ni", "Ni", "B", "B", "Ni", "Ni", "B", "B", "O", "O", "Ga", "Ga", "O", "O", "Ga", "Ga", "O", "O", "O", "O", "Ga", "Ga", "Ga", "Ga", "O", "O", "O", "O", "O", "O", "O", "O", "Ga", "Ga", "Ga", "Ga", "O", "O", "O", "O", "Ga", "Ga", "Ga", "Ga", "O", "O", "O", "O", "O", "O", "O", "O", "Ga", "Ga", "Ga", "Ga", "O", "O", "O", "O", "Ga", "Ga", "Ga", "Ga", "O", "O", "O", "O", "O", "O", "O", "O", "Ga", "Ga", "Ga", "Ga", "O", "O", "O", "O", "Ga", "Ga", "O", "O", "Ga", "Ga", "O", "O", "B", "B", "Ni", "Ni", "B", "B", "Ni", "Ni", "B", "B", "Ni", "Ni", "Ni", "Ni", "B", "B", "B", "B", "Ni", "Ni", "Ni", "Ni", "B", "B", "B", "B", "Ni", "Ni", "Ni", "Ni", "B", "B", "B", "B", "Ni", "Ni", "Ni", "Ni", "B", "B"], "cartesian_positions_angstrom": [[-6.075, 2.852, -15.391], [-3.037, 2.852, -15.391], [-6.075, 5.009, -15.086], [-3.037, 5.009, -15.086], [-4.555, 1.322, -14.9], [-1.517, 1.322, -14.9], [-1.518, 3.481, -14.565], [-4.556, 3.481, -14.565], [-6.075, 2.6, -13.357], [-3.036, 2.6, -13.357], [-6.076, 0.541, -13.339], [-3.038, 0.541, -13.339], [-1.52, 4.969, -13.087], [-4.558, 4.969, -13.087], [-4.556, 1.246, -12.527], [-1.517, 1.246, -12.527], [-1.518, 1.486, -11.043], [-4.556, 1.486, -11.043], [-3.041, 3.046, -10.991], [-0.003, 3.046, -10.991], [-4.558, 4.304, -10.982], [-1.52, 4.304, -10.982], [-1.516, -0.001, -9.923], [-4.554, -0.001, -9.923], [-3.04, 2.881, -9.04], [-6.079, 2.881, -9.039], [-6.073, 0.072, -8.945], [-3.035, 0.072, -8.945], [-1.521, 2.894, -7.937], [-4.559, 2.895, -7.937], [-6.077, 5.721, -7.012], [-3.039, 5.72, -7.012], [-1.519, 4.502, -7.05], [-4.558, 4.502, -7.05], [-1.52, 1.339, -6.913], [-4.558, 1.339, -6.913], [-3.038, 0.146, -5.073], [0.001, 0.146, -5.073], [-3.038, 2.77, -4.931], [0.0, 2.77, -4.931], [-1.519, 1.561, -4.864], [-4.557, 1.561, -4.864], [-3.038, 4.38, -4.054], [0.0, 4.38, -4.054], [-1.519, 4.423, -3.02], [-4.557, 4.423, -3.02], [-1.519, 1.426, -2.931], [-4.557, 1.426, -2.931], [0.0, 1.469, -1.897], [-3.038, 1.469, -1.897], [-1.519, 4.288, -1.087], [-4.557, 4.288, -1.087], [0.0, 3.079, -1.02], [-3.038, 3.079, -1.02], [0.0, 5.69, -0.913], [-3.038, 5.69, -0.913], [-1.519, 4.504, 0.913], [-4.557, 4.504, 0.913], [-1.519, 1.308, 1.02], [-4.557, 1.308, 1.02], [0.0, 0.099, 1.087], [-3.038, 0.099, 1.087], [-1.519, 2.918, 1.897], [-4.557, 2.918, 1.897], [0.0, 2.961, 2.931], [-3.038, 2.961, 2.931], [0.0, 5.772, 3.02], [-3.038, 5.772, 3.02], [-4.557, 0.006, 4.054], [-1.519, 0.006, 4.054], [0.0, 2.826, 4.864], [-3.038, 2.826, 4.864], [-4.557, 1.616, 4.931], [-1.519, 1.616, 4.931], [-4.557, 4.241, 5.074], [-1.518, 4.241, 5.074], [0.002, 3.048, 6.913], [-3.038, 3.048, 6.913], [-3.037, 5.692, 7.052], [0.0, 5.692, 7.052], [-1.519, 4.474, 7.011], [-4.558, 4.475, 7.012], [0.002, 1.492, 7.937], [-3.036, 1.492, 7.937], [-4.557, 4.312, 8.945], [-1.519, 4.313, 8.945], [-1.518, 1.506, 9.038], [-4.556, 1.508, 9.038], [-3.038, 4.386, 9.924], [0.0, 4.386, 9.923], [-0.001, 0.083, 10.98], [-3.039, 0.083, 10.98], [-4.56, 1.34, 10.989], [-1.522, 1.34, 10.989], [-6.072, 2.897, 11.044], [-3.034, 2.897, 11.044], [-0.001, 3.147, 12.525], [-3.039, 3.147, 12.525], [0.001, 5.234, 13.084], [-3.037, 5.234, 13.084], [-4.558, 3.856, 13.337], [-1.519, 3.856, 13.337], [-4.554, 1.793, 13.356], [-1.516, 1.793, 13.356], [-3.038, 0.912, 14.563], [0.001, 0.912, 14.563], [-3.035, 3.071, 14.894], [-6.073, 3.071, 14.894], [-4.556, 5.192, 15.083], [-1.518, 5.192, 15.083], [-4.556, 1.54, 15.388], [-1.518, 1.54, 15.388], [0.001, 4.443, 16.406], [-3.037, 4.443, 16.406], [-6.074, 0.775, 16.686], [-3.035, 0.775, 16.686], [-1.517, 2.907, 16.943], [-4.555, 2.907, 16.943], [-1.518, 5.062, 17.177], [-4.556, 5.062, 17.177], [0.001, 2.156, 18.251], [-3.037, 2.156, 18.251], [-6.074, 4.31, 18.508], [-3.036, 4.31, 18.508], [-1.516, 0.618, 18.765], [-4.555, 0.618, 18.765], [-1.518, 2.773, 19.02], [-4.556, 2.773, 19.02], [0.001, 5.674, 20.096], [-3.037, 5.674, 20.096], [-6.074, 2.021, 20.328], [-3.036, 2.021, 20.328], [-1.517, 4.153, 20.587], [-4.555, 4.153, 20.587], [-1.518, 0.485, 20.866], [-4.556, 0.486, 20.866]]}, "structure_relaxed_in_r2scan": {"lattice_angstrom": [[0.0, 5.808, 0.0], [-6.077, 0.0, 0.0], [0.001, 0.479, 37.305]], "species": ["B", "B", "Ni", "Ni", "Ni", "Ni", "B", "B", "Ni", "Ni", "B", "B", "Ni", "Ni", "B", "B", "O", "O", "Ga", "Ga", "O", "O", "Ga", "Ga", "O", "O", "O", "O", "Ga", "Ga", "Ga", "Ga", "O", "O", "O", "O", "O", "O", "O", "O", "Ga", "Ga", "Ga", "Ga", "O", "O", "O", "O", "Ga", "Ga", "Ga", "Ga", "O", "O", "O", "O", "O", "O", "O", "O", "Ga", "Ga", "Ga", "Ga", "O", "O", "O", "O", "Ga", "Ga", "Ga", "Ga", "O", "O", "O", "O", "O", "O", "O", "O", "Ga", "Ga", "Ga", "Ga", "O", "O", "O", "O", "Ga", "Ga", "O", "O", "Ga", "Ga", "O", "O", "B", "B", "Ni", "Ni", "B", "B", "Ni", "Ni", "B", "B", "Ni", "Ni", "Ni", "Ni", "B", "B", "B", "B", "Ni", "Ni", "Ni", "Ni", "B", "B", "B", "B", "Ni", "Ni", "Ni", "Ni", "B", "B", "B", "B", "Ni", "Ni", "Ni", "Ni", "B", "B"], "cartesian_positions_angstrom": [[-6.076, 2.885, -15.377], [-3.038, 2.885, -15.377], [-6.076, 5.04, -15.089], [-3.038, 5.04, -15.089], [-4.557, 1.356, -14.902], [-1.519, 1.356, -14.902], [-1.518, 3.495, -14.581], [-4.557, 3.495, -14.581], [-6.076, 2.615, -13.342], [-3.038, 2.614, -13.342], [-6.076, 0.532, -13.351], [-3.038, 0.532, -13.351], [-1.518, 4.914, -13.049], [-4.557, 4.914, -13.049], [-4.557, 1.218, -12.56], [-1.518, 1.218, -12.56], [-1.519, 1.471, -11.057], [-4.557, 1.471, -11.057], [-3.038, 3.056, -11.009], [-0.0, 3.056, -11.009], [-4.558, 4.28, -10.877], [-1.519, 4.28, -10.877], [-1.519, 0.017, -9.907], [-4.558, 0.017, -9.907], [-3.039, 2.866, -8.999], [-6.077, 2.867, -8.999], [-6.077, 0.083, -8.908], [-3.038, 0.083, -8.908], [-1.52, 2.9, -7.935], [-4.558, 2.9, -7.935], [-6.077, 5.719, -7.005], [-3.039, 5.719, -7.005], [-1.52, 4.498, -6.999], [-4.558, 4.498, -6.998], [-1.52, 1.341, -6.872], [-4.558, 1.341, -6.872], [-3.038, 0.154, -5.036], [0.0, 0.154, -5.036], [-3.038, 2.77, -4.931], [0.0, 2.77, -4.931], [-1.519, 1.561, -4.864], [-4.557, 1.561, -4.864], [-3.038, 4.38, -4.054], [0.0, 4.38, -4.054], [-1.519, 4.423, -3.02], [-4.557, 4.423, -3.02], [-1.519, 1.426, -2.931], [-4.557, 1.426, -2.931], [0.0, 1.469, -1.897], [-3.038, 1.469, -1.897], [-1.519, 4.288, -1.087], [-4.557, 4.288, -1.087], [0.0, 3.079, -1.02], [-3.038, 3.079, -1.02], [0.0, 5.69, -0.913], [-3.038, 5.69, -0.913], [-1.519, 4.504, 0.913], [-4.557, 4.504, 0.913], [-1.519, 1.308, 1.02], [-4.557, 1.308, 1.02], [0.0, 0.099, 1.087], [-3.038, 0.099, 1.087], [-1.519, 2.918, 1.897], [-4.557, 2.918, 1.897], [0.0, 2.961, 2.931], [-3.038, 2.961, 2.931], [0.0, 5.772, 3.02], [-3.038, 5.772, 3.02], [-4.557, 0.006, 4.054], [-1.519, 0.006, 4.054], [0.0, 2.826, 4.864], [-3.038, 2.826, 4.864], [-4.557, 1.616, 4.931], [-1.519, 1.616, 4.931], [-4.557, 4.234, 5.036], [-1.519, 4.234, 5.036], [0.0, 3.046, 6.871], [-3.039, 3.046, 6.871], [-3.038, 5.699, 6.997], [-0.0, 5.699, 6.997], [-1.519, 4.477, 7.005], [-4.558, 4.478, 7.005], [-0.0, 1.489, 7.935], [-3.038, 1.489, 7.935], [-4.557, 4.308, 8.908], [-1.519, 4.308, 8.908], [-1.519, 1.523, 9.0], [-4.558, 1.524, 9.0], [-3.038, 4.376, 9.906], [0.0, 4.376, 9.906], [0.0, 0.112, 10.877], [-3.038, 0.112, 10.877], [-4.557, 1.337, 11.01], [-1.519, 1.337, 11.01], [-6.076, 2.923, 11.057], [-3.037, 2.923, 11.057], [0.001, 3.178, 12.56], [-3.037, 3.178, 12.56], [0.001, 5.292, 13.047], [-3.037, 5.292, 13.047], [-4.556, 3.866, 13.35], [-1.518, 3.866, 13.35], [-4.556, 1.782, 13.342], [-1.518, 1.782, 13.342], [-3.037, 0.904, 14.579], [0.001, 0.904, 14.579], [-3.037, 3.044, 14.899], [-6.076, 3.044, 14.899], [-4.556, 5.168, 15.086], [-1.518, 5.168, 15.086], [-4.556, 1.515, 15.376], [-1.518, 1.515, 15.376], [0.001, 4.405, 16.422], [-3.037, 4.405, 16.422], [-6.076, 0.756, 16.694], [-3.037, 0.756, 16.694], [-1.518, 2.875, 16.944], [-4.556, 2.875, 16.944], [-1.518, 5.046, 17.182], [-4.556, 5.046, 17.182], [0.001, 2.127, 18.259], [-3.037, 2.127, 18.259], [-6.075, 4.287, 18.536], [-3.037, 4.287, 18.536], [-1.518, 0.597, 18.767], [-4.556, 0.597, 18.767], [-1.518, 2.757, 19.043], [-4.556, 2.757, 19.043], [0.001, 5.644, 20.12], [-3.037, 5.644, 20.12], [-6.075, 2.009, 20.358], [-3.037, 2.009, 20.358], [-1.518, 4.126, 20.609], [-4.556, 4.126, 20.609], [-1.518, 0.477, 20.881], [-4.556, 0.477, 20.881]]}}], "notes_on_the_results": {"notes": ["at electron barriers under 0.31 eV the Fermi level is inside r²SCAN's own conduction band, whose electrons may hold the barrier up", "the search could add or remove atoms at the chemical potentials given, as if from a reservoir, and the interface energy includes what that gained; had the two crystals been their only source, with pure elements left over, the same cells would give 1.97 J/m², or less if those elements reacted in turn", "the valence edge is the highest level on the k-mesh, without spin–orbit coupling, so the gap and the hole barrier may be a little over this method's converged values"]}, "run_times": ["structure search with the learned potential PET-MAD, 6 runs (132 to 210 atoms): 467 to 798 s each on 16 vCPUs (AMD EPYC, Intel Xeon).", "r²SCAN relaxation, 4 runs (136 to 210 atoms): 115 to 277 s each on 16 vCPUs (AMD EPYC).", "r²SCAN single point (210 atoms): 1,646 s on 16 vCPUs (AMD EPYC).", "r²SCAN single point, 3 runs (136 to 141 atoms): 178 to 193 s each on 16 vCPUs (AMD EPYC, Intel Xeon)."]}